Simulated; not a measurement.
{"formula": "Ta2WRu5B2", "space_group": "P4/mbm", "property": "Bader charges", "method": {"name": "r²SCAN, with Bader's analysis of the density", "program": "our DFT code", "known_error": "In our tests on over 100 crystals, our DFT code's and VASP's mean charges of an element differed by 0.01 e in the median, and by about 0.3 e at most, in perchlorates, where our DFT code's match a calculation with all the electrons."}, "notes": ["Sites are numbered by element in the order of the structure's list, and are given only where an element's atoms differ by 0.05 e or more.", "A Bader charge is not an oxidation state: in a salt it's usually smaller, and in an alloy it also counts how the atoms share the space.", "Our own script averages the atoms' charges, and gives any maximum of the density on a bond between two like atoms of a non-metal or metalloid to those atoms.", "Electrons between the atoms, as in an electride, count as an atom's unless the density has a maximum there.", "The values leave out spin–orbit coupling."], "structure": {"cell": {"a": 9.438, "c": 2.933}, "sites": [["Ta", "4g", 0.1772, 0.6772, 0], ["W", "2a", 0, 0, 0], ["Ru", "2c", 0, 0.5, 0.5], ["Ru", "8j", 0.071, 0.2193, 0.5], ["B", "4g", 0.3793, 0.8793, 0]], "relaxed_in": "r²SCAN", "starting_structure": "a calculated one from the Alexandria database"}, "values": {"mean_charges_e": {"Ta": 1.4, "W": 0.68, "Ru": -0.59, "B": -0.26}, "charges_of_unlike_sites_e": {"Ru1": -0.48, "Ru2": -0.62}, "mean_basin_volumes_Å3": {"Ta": 13.2, "W": 14.0, "Ru": 15.2, "B": 7.0}}, "ground_state": {"method": "r²SCAN", "program": "our DFT code", "energy_above_hull_meV_per_atom": 0, "magnetic_order": "none"}, "run_times": {"this_property": ["Our DFT code, r²SCAN single point with Bader charges (20 atoms, 352 k-points): 25 s on 16 vCPUs (AMD EPYC)."]}}